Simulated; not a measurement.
{"formula": "LiBiZnF6", "space_group": "P-31c", "property": "Bader charges", "method": {"name": "r²SCAN, with Bader's analysis of the density", "program": "our DFT code", "known_error": "In our tests on over 100 crystals, our DFT code's and VASP's mean charges of an element differed by 0.01 e in the median, and by about 0.3 e at most, in perchlorates, where our DFT code's match a calculation with all the electrons."}, "notes": ["A Bader charge is not an oxidation state: in a salt it's usually smaller, and in an alloy it also counts how the atoms share the space.", "Our own script averages the atoms' charges, and gives any maximum of the density on a bond between two like atoms of a non-metal or metalloid to those atoms.", "The values leave out spin–orbit coupling.", "The remaining notes are on the crystal's structure and ground state.", "Without spin–orbit coupling, the gap in r²SCAN of a compound of Pb, Bi or Po can be far wider than the real one, as it is in PbTe and Bi₂Te₃.", "With spin–orbit coupling a gap in r²SCAN is usually too narrow, so it needn't be nearer the real one than the gap without."], "values": {"mean_charges_e": {"Li": 0.92, "Bi": 2.29, "Zn": 1.52, "F": -0.79}, "mean_basin_volumes_Å3": {"Li": 2.9, "Bi": 17.4, "Zn": 8.4, "F": 14.5}}, "structure": {"cell": {"a": 5.184, "c": 9.937}, "sites": [["Li", "2c", "1/3", "2/3", 0.25], ["Bi", "2b", 0, 0, 0], ["Zn", "2d", "2/3", "1/3", 0.25], ["F", "12i", -0.0009, 0.3535, 0.6371]], "relaxed_in": "r²SCAN", "starting_structure": "a calculated one from the Alexandria database"}, "ground_state": {"method": "r²SCAN", "program": "our DFT code", "energy_above_hull_meV_per_atom": 21, "magnetic_order": "none"}, "run_times": {"this_property": ["Our DFT code, r²SCAN single point with Bader charges (18 atoms, 196 k-points): 22 s on 4 vCPUs (Intel Xeon)."]}}